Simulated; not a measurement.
{"material": "amorphous SiO₂/largely crystalline HfO₂ with an oxide layer of 50% B and 50% Ra", "family": "dipole layers between amorphous silica and largely crystalline hafnia", "design": {"dopant": "Ra", "codopant": "B", "share": 50}, "added_cations_1e14_per_cm2": {"B": 3.63, "Ra": 3.63}, "method": "Learned potentials made this structure. NEP89 quenched the two films, and PET-MAD relaxed them, and then, with every mass set to 25 u, melted the middle of the stack at 5000 K, held it at 3200 K for 4.5 ps, cooled it to 1400 K in 9 ps and then to 100 K, and relaxed it. r²SCAN at 500 eV (PAW, Γ point, dipole correction) then relaxed it for up to 12 steps, towards 0.12 eV/Å. Atoms tagged 0 stayed where the potentials put them, and those tagged 2 moved as one body. The undoped stacks' and crystalline oxides' values were calculated beforehand in the DFT code, with the same PAW files. A threshold shift is the vacuum step of a blank, which is the same stack with a layer of HfO₂, less this stack's.", "check_against_measurements": "This method missed its check: for six elements, differences between mean shifts were 0.32 V off, where 0.25 was allowed and predicting no change gives 0.44. That supports a large change's direction, and not its size. The other quantities are unchecked. No measured shift was compared for B. No measured shift was compared for Ra.", "limits": "There is no silicon channel, gate metal or fixed charge, and the layer was put at the interface by hand. The potentials have no explicit long-range electrostatics. PET-MAD's energies favour large dipoles more than r²SCAN's do, so it probably exaggerates differences between layers. The slab's free faces can set its gap. The melt's height is fixed by an assumed volume for each oxide, which the added thickness mostly repeats.", "note": "This is one small glass. Its step scatters from glass to glass by 0.6 to 1.2 V, depending on the layer, so only the mean of many is a prediction. A state's shares are as the DFT code divides it among the atoms, and another division would give other shares.", "zero_of_the_shifts": "The blank only adds HfO₂ to HfO₂, which should shift nothing, yet its vacuum step lies 0.26 ± 0.05 V from that of the stack with no layer, for an unknown cause. So the zero of these shifts is unsure by about that much, and those from the blank were mostly more negative than the measured ones.", "threshold_shift_of_all_cells_V": {"mean": -0.933, "standard_error": 0.08, "cells": 128, "mean_from_the_stack_with_no_layer": -0.669}, "r2SCAN": {"vacuum_step_hafnia_less_silica_eV": -0.77, "slab_gap_eV": 2.891, "highest_filled_state_shares": {"O": 0.91, "Si": 0.0, "Hf": 0.03, "B": 0.02, "Ra": 0.04}, "lowest_empty_state_shares": {"O": 0.39, "Si": 0.0, "Hf": 0.59, "B": 0.01, "Ra": 0.01}, "threshold_shift_V": -0.52, "largest_force_left_eV_per_angstrom": 0.303, "dopants": {"B": {"effective_coordination_number": 2.9, "oxygen_bond_angstrom": 1.376, "share_of_its_oxygens_on_Si": 0.0, "share_of_its_oxygens_on_Hf": 0.83}, "Ra": {"effective_coordination_number": 6.05, "oxygen_bond_angstrom": 2.821, "share_of_its_oxygens_on_Si": 0.05, "share_of_its_oxygens_on_Hf": 0.9}}, "Si_O_Si_bridges": 47, "oxygens_on_one_Si": 2, "O_O_bonds": 0}, "structure_from_the_learned_potentials": {"cell_angstrom": [10.5, 10.5, 29.0], "elements": "O O O Si O Si Si Si Si O O O Si O O Si O O Si O Si O O Si O Si O Si O Si O O O O O Si O O Si O Si O O O O O O Si O O O O O O O Si O Si Si Si Si O Si O O O O O Si O O O O Hf O Hf Hf O O O O O O O O O Hf Hf O O O Hf O Hf O O O O Hf O Hf O O O Hf O Hf Hf O O O O Hf Hf Hf O Hf Hf O Hf O O O Hf Hf Hf O O O Hf O Hf O O O O O O O O Hf O O O B B Ra B O Ra O Ra O O O O O B O O Ra O", "tags": "101001111001011111000011000010001111110101010010000100011110101101010100221221221222211121211122222122112111212212211112111122121221112121111222111111111111111111", "positions_angstrom": [[2.373, 4.582, 10.289], [8.64, 5.703, 7.346], [2.464, 9.872, 8.701], [5.654, 4.928, 6.536], [6.681, 10.021, 8.646], [6.049, 0.981, 8.937], [2.159, 3.95, 11.789], [5.103, 4.815, 12.295], [1.337, 4.631, 9.02], [6.353, 4.644, 7.983], [8.553, 8.902, 7.228], [0.649, 4.442, 12.254], [1.719, 0.686, 8.327], [2.5, 10.196, 14.443], [9.271, 5.951, 11.24], [10.385, 9.353, 10.64], [3.73, 8.325, 10.087], [0.515, 0.068, 11.529], [2.967, 1.622, 5.758], [2.766, 3.223, 5.447], [8.082, 9.222, 8.725], [2.188, 3.916, 7.816], [7.932, 7.841, 9.666], [1.835, 0.97, 11.212], [8.873, 7.211, 5.199], [7.969, 4.474, 8.193], [9.904, 9.843, 5.187], [2.728, 4.519, 6.4], [3.54, 4.37, 12.545], [0.227, 0.651, 5.728], [0.451, 7.987, 6.568], [4.494, 1.259, 5.264], [8.715, 3.301, 11.719], [9.35, 9.953, 9.51], [7.918, 4.408, 9.775], [2.429, 8.369, 9.145], [1.55, 1.512, 9.69], [7.286, 7.359, 12.228], [8.563, 2.838, 5.805], [3.069, 10.464, 11.515], [8.208, 5.837, 5.775], [7.013, 1.915, 9.891], [2.876, 1.287, 7.352], [4.764, 0.524, 9.805], [8.455, 3.114, 7.419], [5.592, 3.574, 5.671], [8.334, 9.937, 15.239], [9.53, 8.482, 6.014], [0.432, 0.506, 7.343], [6.58, 5.996, 5.728], [1.726, 0.815, 5.066], [1.007, 8.328, 9.974], [4.114, 5.325, 6.662], [0.811, 6.047, 8.355], [7.326, 1.817, 5.39], [8.483, 7.36, 11.153], [4.96, 7.574, 13.585], [4.278, 9.753, 10.701], [5.688, 7.582, 12.15], [1.43, 6.865, 7.103], [7.354, 3.243, 10.766], [1.761, 5.754, 5.952], [9.85, 4.438, 11.218], [10.475, 4.046, 9.73], [8.563, 4.352, 5.119], [5.828, 4.974, 13.742], [5.712, 1.647, 7.503], [2.051, 2.333, 12.032], [5.797, 2.002, 5.932], [9.537, 8.473, 11.679], [2.737, 7.598, 7.733], [9.898, 2.016, 5.424], [8.232, 3.071, 22.121], [9.706, 10.07, 23.505], [4.688, 0.353, 14.786], [9.708, 3.07, 23.506], [1.869, 8.32, 22.402], [1.887, 10.337, 18.523], [0.502, 4.818, 23.873], [2.982, 6.57, 22.118], [9.66, 1.356, 19.991], [5.703, 6.572, 21.924], [8.561, 1.322, 23.934], [3.31, 4.82, 23.932], [8.23, 6.573, 22.122], [9.611, 5.553, 19.452], [6.186, 3.255, 19.648], [4.025, 8.916, 14.954], [0.501, 8.321, 23.876], [8.311, 7.469, 17.483], [5.702, 10.07, 21.925], [5.624, 10.047, 19.771], [6.762, 1.294, 20.23], [8.321, 7.142, 19.388], [0.455, 3.07, 21.918], [5.75, 1.32, 23.881], [2.984, 3.07, 22.117], [8.561, 8.322, 23.934], [4.456, 3.069, 23.508], [1.794, 1.235, 20.299], [7.119, 1.322, 22.409], [3.308, 1.321, 23.931], [6.818, 5.549, 19.051], [1.731, 8.462, 20.317], [7.121, 4.821, 22.408], [4.366, 8.505, 19.537], [4.789, 6.459, 19.782], [0.149, 10.081, 19.76], [0.453, 10.069, 21.919], [8.182, 3.316, 19.301], [0.453, 6.571, 21.919], [8.562, 4.823, 23.933], [7.455, 9.058, 16.619], [7.117, 8.322, 22.411], [1.871, 4.819, 22.402], [1.402, 4.698, 20.325], [5.356, 6.19, 15.292], [2.672, 8.368, 18.3], [0.905, 7.502, 17.952], [4.453, 10.07, 23.509], [2.924, 6.429, 19.091], [0.36, 3.199, 18.129], [9.734, 8.265, 20.084], [10.187, 3.43, 19.894], [1.87, 1.321, 22.402], [9.706, 6.571, 23.505], [6.86, 8.282, 20.254], [5.75, 4.82, 23.878], [6.826, 5.269, 16.528], [4.454, 6.569, 23.508], [5.705, 3.07, 21.924], [8.238, 1.33, 18.413], [5.769, 2.656, 17.917], [4.046, 4.73, 15.815], [3.308, 8.32, 23.93], [4.632, 4.499, 19.972], [0.501, 1.321, 23.873], [3.984, 0.716, 19.428], [3.573, 9.15, 16.797], [6.717, 10.316, 18.05], [0.891, 6.604, 19.788], [2.981, 10.071, 22.118], [8.23, 10.071, 22.121], [5.749, 8.32, 23.883], [2.639, 0.602, 19.445], [6.336, 5.715, 17.72], [2.974, 3.369, 17.881], [2.909, 5.559, 15.707], [8.514, 2.103, 16.651], [6.249, 2.428, 15.308], [1.705, 5.114, 16.0], [0.136, 0.454, 15.634], [5.912, 8.16, 15.767], [9.465, 10.229, 18.056], [5.177, 6.424, 17.706], [5.476, 9.105, 11.58], [2.889, 1.805, 15.611], [3.315, 0.756, 14.94], [5.147, 6.203, 11.436], [3.318, 6.863, 15.361], [9.758, 4.976, 16.525], [5.994, 3.648, 11.548]]}, "structure_after_r2SCAN": {"cell_angstrom": [10.5, 10.5, 29.0], "elements": "O O O Si O Si Si Si Si O O O Si O O Si O O Si O Si O O Si O Si O Si O Si O O O O O Si O O Si O Si O O O O O O Si O O O O O O O Si O Si Si Si Si O Si O O O O O Si O O O O Hf O Hf Hf O O O O O O O O O Hf Hf O O O Hf O Hf O O O O Hf O Hf O O O Hf O Hf Hf O O O O Hf Hf Hf O Hf Hf O Hf O O O Hf Hf Hf O O O Hf O Hf O O O O O O O O Hf O O O B B Ra B O Ra O Ra O O O O O B O O Ra O", "tags": "101001111001011111000011000010001111110101010010000100011110101101010100221221221222211121211122222122112111212212211112111122121221112121111222111111111111111111", "positions_angstrom": [[2.372, 4.588, 10.271], [8.64, 5.703, 7.346], [2.433, 9.863, 8.694], [5.654, 4.928, 6.536], [6.681, 10.021, 8.646], [6.033, 0.98, 8.95], [2.146, 3.968, 11.775], [5.069, 4.883, 12.392], [1.332, 4.632, 9.019], [6.353, 4.644, 7.983], [8.553, 8.902, 7.228], [0.639, 4.476, 12.193], [1.719, 0.686, 8.327], [2.045, 10.082, 14.612], [9.21, 5.959, 11.252], [10.381, 9.334, 10.625], [3.729, 8.346, 10.097], [0.501, 0.074, 11.466], [2.967, 1.622, 5.758], [2.766, 3.223, 5.447], [8.082, 9.222, 8.725], [2.188, 3.916, 7.816], [7.902, 7.854, 9.673], [1.815, 0.985, 11.203], [8.873, 7.211, 5.199], [7.969, 4.474, 8.193], [9.904, 9.843, 5.187], [2.728, 4.519, 6.4], [3.513, 4.377, 12.544], [0.227, 0.651, 5.728], [0.451, 7.987, 6.568], [4.494, 1.259, 5.264], [8.714, 3.307, 11.691], [9.358, 9.94, 9.485], [7.903, 4.422, 9.769], [2.431, 8.365, 9.155], [1.565, 1.534, 9.67], [7.258, 7.404, 12.274], [8.563, 2.838, 5.805], [3.05, 10.488, 11.527], [8.208, 5.837, 5.775], [6.939, 1.96, 9.918], [2.876, 1.287, 7.352], [4.747, 0.507, 9.801], [8.455, 3.114, 7.419], [5.592, 3.574, 5.671], [8.299, 9.13, 15.57], [9.53, 8.482, 6.014], [0.432, 0.506, 7.343], [6.58, 5.996, 5.728], [1.726, 0.815, 5.066], [1.006, 8.3, 9.972], [4.114, 5.325, 6.662], [0.811, 6.047, 8.355], [7.326, 1.817, 5.39], [8.432, 7.38, 11.176], [4.96, 7.724, 13.769], [4.266, 9.763, 10.74], [5.655, 7.667, 12.33], [1.43, 6.865, 7.103], [7.321, 3.29, 10.79], [1.761, 5.754, 5.952], [9.826, 4.461, 11.194], [10.45, 4.066, 9.699], [8.563, 4.352, 5.119], [5.689, 5.024, 13.882], [5.712, 1.647, 7.503], [2.031, 2.356, 12.0], [5.797, 2.002, 5.932], [9.519, 8.474, 11.661], [2.737, 7.598, 7.733], [9.898, 2.016, 5.424], [7.377, 2.918, 22.382], [8.851, 9.917, 23.766], [4.19, 0.263, 15.14], [8.852, 2.918, 23.766], [1.013, 8.167, 22.663], [1.051, 10.159, 18.723], [-0.353, 4.666, 24.134], [2.126, 6.417, 22.379], [8.92, 1.201, 20.149], [4.848, 6.419, 22.185], [7.706, 1.169, 24.195], [2.454, 4.668, 24.193], [7.375, 6.421, 22.383], [8.854, 5.382, 19.734], [5.427, 3.133, 19.923], [3.597, 8.811, 15.165], [-0.354, 8.168, 24.137], [7.548, 7.274, 17.905], [4.846, 9.918, 22.186], [4.811, 9.9, 19.997], [5.934, 1.15, 20.527], [7.526, 6.927, 19.788], [-0.4, 2.917, 22.178], [4.895, 1.167, 24.142], [2.129, 2.918, 22.378], [7.706, 8.17, 24.195], [3.6, 2.916, 23.769], [0.987, 1.046, 20.538], [6.264, 1.169, 22.67], [2.453, 1.168, 24.192], [6.055, 5.357, 19.38], [0.928, 8.311, 20.57], [6.265, 4.668, 22.669], [3.559, 8.347, 19.746], [4.031, 6.309, 20.02], [-0.664, 9.894, 20.019], [-0.403, 9.916, 22.18], [7.424, 3.119, 19.484], [-0.402, 6.418, 22.18], [7.707, 4.67, 24.194], [7.087, 8.96, 16.98], [6.262, 8.169, 22.672], [1.016, 4.666, 22.663], [0.63, 4.531, 20.587], [5.027, 6.172, 15.441], [1.895, 8.196, 18.525], [0.113, 7.272, 18.204], [3.597, 9.917, 23.77], [2.154, 6.274, 19.333], [-0.387, 3.151, 18.246], [8.946, 8.079, 20.404], [9.439, 3.279, 20.01], [1.014, 1.168, 22.663], [8.851, 6.418, 23.766], [6.019, 8.105, 20.542], [4.895, 4.667, 24.139], [6.254, 5.16, 16.847], [3.598, 6.416, 23.769], [4.85, 2.917, 22.185], [7.38, 1.135, 18.682], [4.99, 2.487, 18.237], [3.649, 4.686, 15.836], [2.453, 8.168, 24.191], [3.852, 4.361, 20.23], [-0.354, 1.168, 24.134], [3.153, 0.527, 19.609], [2.739, 8.749, 16.902], [5.923, 10.13, 18.36], [0.124, 6.432, 20.068], [2.125, 9.918, 22.379], [7.375, 9.919, 22.382], [4.894, 8.168, 24.144], [1.813, 0.443, 19.646], [5.655, 5.562, 18.007], [2.274, 3.428, 17.989], [2.537, 5.523, 15.638], [7.622, 1.51, 16.82], [5.425, 2.498, 15.633], [1.309, 5.232, 16.004], [-0.34, 0.37, 16.064], [5.395, 8.093, 16.162], [8.578, 9.918, 18.38], [4.483, 6.243, 17.967], [5.442, 9.153, 11.658], [2.336, 1.719, 15.78], [2.798, 0.637, 15.166], [5.076, 6.304, 11.6], [3.022, 6.748, 15.098], [9.318, 5.414, 16.697], [6.003, 3.775, 11.592]]}, "run_times": ["melt and quench of 2 cells with the learned potential PET-MAD, 64 runs (162 atoms): 3,363 to 5,382 s each on 4 vCPUs (AMD EPYC).", "r²SCAN relaxation, 128 runs (162 atoms): 277 to 1,927 s each on 16 vCPUs (AMD EPYC, Intel Xeon).", "HSE06 single point, 4 runs (162 atoms): 402 to 919 s each on 16 vCPUs (AMD EPYC, Intel Xeon)."]}